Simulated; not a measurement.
{"formula": "LiMnInI4", "space_group": "P2_1/m", "property": "magnetic ground state among collinear orders", "method": {"name": "r²SCAN+U+rVV10 (U = 1.7 eV on Mn)", "program": "dft", "known_error": "On oxides and halides with a U in our tests, it told rightly whether a magnet has a net moment or is an antiferromagnet in 158 of 184, missed measured ordered moments by 0.3 μB on average, and gave an order to 10 of 11 that really have none. Its competing phases and elements may have used any of our builds. Put on one zero, their energies agreed within 0.13 meV per atom in nine of ten, but about one magnetic run in fifty ended in another state."}, "notes": ["The moments are spins alone, and a site's is that within a sphere whose radius is about 0.4 of its atom's shortest bond.", "The values with spin–orbit coupling rest on a further run, with no atom moved and the spins started along c. All the others leave it out.", "In our tests on five chlorides and bromides, the gap in r²SCAN with a U was up to 1.5 eV too narrow.", "With spin–orbit coupling a gap in r²SCAN+U+rVV10 is usually too narrow, so it needn't be nearer the real one than the gap without."], "caution": "Some of these results are doubtful; see the notes after them.", "structure": {"cell": {"a": 7.035, "b": 8.157, "c": 9.099, "beta": 102.43}, "sites": [["Li", "2e", 0.2015, 0.25, 0.3442], ["Mn", "2e", 0.7133, 0.25, 0.3324], ["In", "2e", 0.3156, 0.25, 0.9498], ["I", "2e", 0.0072, 0.25, 0.5774], ["I", "2e", 0.8901, 0.25, 0.0919], ["I", "4f", 0.4472, 0.0014, 0.2711]], "relaxed_in": "r²SCAN+U+rVV10 (U = 1.7 eV on Mn)", "starting_structure": "a calculated one from the Alexandria database"}, "values": {"magnetic_order": "antiferromagnetic", "kind_of_order_is_decided_in_this_method": true, "net_moment_μB_per_formula_unit": 0.0, "site_moments_μB": {"Mn": [4.5, -4.5]}, "with_spin_orbit": {"sizes_of_spin_moments_μB": {"Mn": 4.5}}, "without_it_on_the_same_k_points": {"sizes_of_spin_moments_μB": {"Mn": 4.5}}, "list_of_orders": [{"order": "the ground state's order (spins opposed in all of the Mn–Mn pairs at 6.08 Å, all at 6.24 Å, none at 7.04 Å and all at 7.38 Å)", "energy_meV_per_magnetic_atom": -2.5}, {"order": "spins opposed in all of the Mn–Mn pairs at 6.08 Å, none at 6.24 Å, all at 7.04 Å and all at 7.38 Å", "energy_meV_per_magnetic_atom": -1.8}, {"order": "spins opposed in none of the Mn–Mn pairs at 6.08 Å, all at 6.24 Å, all at 7.04 Å and all at 7.38 Å", "energy_meV_per_magnetic_atom": -1.7}, {"order": "spins opposed in half of the Mn–Mn pairs at 6.08 Å, half at 6.24 Å, all at 7.04 Å and half at 7.38 Å", "energy_meV_per_magnetic_atom": -1.7}, {"order": "parallel spins", "energy_meV_per_magnetic_atom": 0}]}, "ground_state": {"method": "r²SCAN+U+rVV10", "program": "dft", "energy_above_hull_meV_per_atom": 69}, "notes_on_the_results": {"notes": ["By their coarse meshes of k-points, the list's energies can be several meV off.", "The crystal's relaxation moved far from the starting structure.", "Spins are opposed in all of the Mn–Mn pairs at 6.08 Å and in all at 6.24 Å. The spins form alternating (010) layers, 4.1 Å apart. With its spins parallel, the net moment is 5.00 μB per formula unit, which counts the spin outside the spheres too.", "This is the lowest state found from 15 collinear starts. The list's distances and energies, per Mn, are from rougher runs with fewer k-points, on the structure relaxed from parallel spins. With the full k-points, and relaxed only where that promised a gain, this state lies 2.5 meV per Mn below parallel spins. Relaxing this order promised next to no gain, so its structure is the one to which the parallel start relaxed. The list leaves out further states, from −1.6 up."]}}